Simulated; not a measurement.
{"material": "Fdd2 PdF₄(110) on R-3 CrBr₃(0001)", "family": "junctions of semiconductors and insulators", "design": {"substrate": "CrBr3", "film": "PdF4", "fit": 1}, "method": "One abrupt interface between two stoichiometric slabs in vacuum, at 0 K, with the film strained to the substrate. Indices are on the axes of each space group's standard setting. Each crystal was relaxed beforehand in r²SCAN+rVV10 in VASP. The learned potential PET-MAD ranked its faces and endings, and with D3 chose the arrangement, and but for magnetic metals and some other magnets set the film's thinning and inner displacements and each slab's far face, which DFT holds as they are. r²SCAN+rVV10 in our DFT code (PAW, 480 eV, dipole correction) relaxed up to 6 Å on each side of the interface, and the same atoms of each slab alone, for up to three pairs of endings. The values are those of the pair with the highest work of separation less the cost of its two cuts, which is the potential's less what the bare slabs gain in DFT. Band edges are those of the unstrained bulk crystals in HSE06, plus any spin–orbit shift from r²SCAN in VASP, lined up by the atoms' potentials in each slab's middle, and followed to the interface along any field there.", "check_against_measurements": {"summary": "The valence offsets were compared with published measurements on 103 pairs, whatever face was measured, and the conduction offsets on 40, many of them derived from measured gaps. They were 0.91 and 0.93 eV off (root mean square). Half of the valence offsets were within 0.38 eV, but 19 missed by over 1 eV, and the worst by 3.9 eV. Sorted afterwards, those with a face that is said to be made neutral by a partly filled plane, or with a warning of a field, did no better than predicting no change, and those with a gap of over 6 eV were about 1.2 eV off. The work and the dipole are unchecked. About a fifth of the library was added after this comparison: most of its magnets, ordered alloys and semimetals, every crystal of over 24 atoms, and those with Pr, Nd or a noble gas.", "properties": {"valence offset": {"bar": "missed, with a mean error in a change of 0.92 eV, against a bar of 0.35 and 1.76 for predicting no change", "least_change_taken_as_resolved": "0.95 eV"}, "conduction offset": {"bar": "missed, with a mean error in a change of 0.70 eV, against a bar of 0.35 and 1.42 for predicting no change", "least_change_taken_as_resolved": "0.95 eV"}}}, "known_limit": "Our DFT code often warns that a k-mesh, which is shifted off Γ, lacks the crystal's symmetry. For 107 bulk crystals with that warning, the HSE06 gaps were within 0.1 eV of VASP's. Its effect on the slabs is untested.", "warnings": ["HSE06 can miss a magnet's gap by over 1 eV. It makes those of iron(III)'s and chromium(III)'s oxides too wide, and those of manganese(II)'s compounds too narrow.", "Nothing tests how far the two crystals would react in time, or whether this interface could be grown. Other faces, endings or oxygen contents can give very different values."], "caution": "Some of these results are doubtful; see the notes after them.", "substrate": {"formula": "CrBr3", "space_group": "R-3", "lattice_lengths_A": [6.324, 6.324, 18.365], "face": "(0001)", "cells_in_the_ending": 1, "outer_planes_before_relaxing": "Br₃, Cr₂ at 1.4 Å, Br₃ at 2.9 Å", "on_the_relaxed_bare_face": "each element's outermost atom lies at a depth of 0.0 Å for Br and 1.4 Å for Cr", "hse06_gap_eV": 3.0, "r2scan_rvv10_gap_without_spin_orbit_coupling_eV": 2.02, "spin_orbit_coupling_included": true, "bare_ionisation_energy_eV": 7.45, "bare_electron_affinity_eV": 4.45}, "film": {"formula": "PdF4", "space_group": "Fdd2", "lattice_lengths_A": [9.1, 9.437, 5.586], "face": "(110)", "cells_in_the_ending": 1, "outer_planes_before_relaxing": "F, F at 0.6 Å, Pd₂F₂ at 1.8 Å, F₂ at 2.1 Å (the cut goes through a plane of F₂, and leaves it partly filled, with F)", "on_the_relaxed_bare_face": "each element's outermost atom lies at a depth of 0.0 Å for F and 1.8 Å for Pd", "note": "The lattice lengths are the unstrained crystal's, and the bare levels the strained film's.", "hse06_gap_eV": 2.96, "r2scan_rvv10_gap_without_spin_orbit_coupling_eV": 1.27, "spin_orbit_coupling_included": true, "bare_ionisation_energy_eV": 10.81, "bare_electron_affinity_eV": 7.85}, "fit": "2 cells of PdF₄(110) on 2 of CrBr₃(0001), with [1-10] along [1-210], in 69.3 Å² and 188 atoms; the film is strained by −1.9% and −3.5% in the plane and +1.9% along its normal", "values": {"valence_offset_eV": -1.13, "conduction_offset_eV": -1.18, "work_of_separation_J_per_m2": 0.28, "shortest_distance_across_A": 2.84, "interface_dipole_eV": 2.23, "alignment": "staggered (type II), with the lower conduction edge in PdF₄ and the higher valence edge in CrBr₃"}, "standard_errors": {}, "definitions": {"valence_offset_eV": "The film's valence edge less the substrate's.", "conduction_offset_eV": "The film's conduction edge less the substrate's.", "work_of_separation_J_per_m2": "The energy to part the interface into two relaxed slabs, with the film still strained.", "shortest_distance_across_A": "The shortest distance between an atom of the substrate and one of the film.", "interface_dipole_eV": "How far joining raises the film's levels against the substrate's, from where a common vacuum level puts them."}, "search": ["the learned potential PET-MAD, with D3's dispersion, relaxed 32 placings, and has a work of separation of 0.42 J/m² for this one", "CrBr₃ ends, before relaxing and in one cell of its face, in Br₃, Cr₂ at 1.4 Å, Br₃ at 2.9 Å", "PdF₄ ends, before relaxing and in one cell of its face, in F, F at 0.6 Å, Pd₂F₂ at 1.8 Å, F₂ at 2.1 Å (the cut goes through a plane of F₂, and leaves it partly filled, with F)", "the potential has no spin, and was given Al in place of Cr", "in the search, magnetic CrBr₃ kept its bulk's structure throughout"], "other_endings": [], "bonding": "shortest distance across 2.84 Å (F–Br, the film's atom first); contacts within 1.17 times their covalent radii and 0.7 Å of both atoms' shortest: none", "magnetism": ["bulk CrBr₃ is ferromagnetic, with 3.0 µB on Cr and 3.0 µB for each formula unit, which came lowest from 8 collinear starts in VASP's r²SCAN before it was relaxed, though another nearly ties with it; longer and non-collinear orders weren't tried, and the real crystal's may differ", "in our DFT code's spheres, which differ from VASP's, its magnetic atoms nearest the interface have 2.8 µB on Cr, against 2.8 µB on Cr at the bare face; inside the slab they have 2.8 µB on Cr", "CrBr₃'s spin–orbit shifts are for one arbitrary direction of its spins", "with spins started as in the bulk, the joined cell has 35.6 µB, and its parts 36.0"], "moments_of_the_structures_atoms_bohr_magnetons": [-0.04, -0.04, -0.04, 2.85, 2.84, -0.04, -0.04, -0.04, -0.04, -0.04, -0.04, 2.85, 2.84, -0.04, -0.04, -0.04, -0.05, -0.05, -0.05, 2.8, 2.8, -0.07, -0.06, -0.06, -0.04, -0.04, -0.04, 2.85, 2.84, -0.04, -0.04, -0.04, -0.04, -0.04, -0.04, 2.84, 2.84, -0.04, -0.04, -0.04, -0.05, -0.05, -0.04, 2.81, 2.8, -0.06, -0.06, -0.06, 0.0, 0.0, 0.0, 0.0, -0.0, 0.0, -0.0, 0.0, 0.0, -0.0, -0.0, -0.0, 0.0, 0.0, -0.0, -0.0, 0.0, 0.0, -0.0, 0.0, 0.0, 0.0, -0.0, -0.0, -0.0, 0.0, -0.0, -0.0, 0.0, 0.0, -0.0, -0.0, -0.0, -0.0, -0.0, -0.0, 0.0, 0.0, -0.0, 0.0, -0.0, 0.0, 0.0, -0.0, 0.0, 0.0, -0.0, -0.0, 0.0, 0.0, -0.0, 0.0, 0.0, 0.0, 0.0, 0.0, -0.0, 0.0, 0.0, 0.0, -0.0, -0.06, -0.0, -0.0, -0.0, -0.1, -0.0, -0.0, -0.0, -0.0, 0.0, -0.0, -0.0, -0.0, 0.0, -0.0, 0.0, 0.0, -0.0, 0.0, 0.0, -0.0, 0.0, -0.0, 0.0, -0.0, 0.0, 0.0, -0.0, -0.0, 0.0, -0.0, 0.0, 0.0, -0.0, -0.0, -0.0, 0.0, 0.0, -0.0, 0.0, 0.0, 0.0, 0.0, 0.0, 0.0, 0.0, -0.0, 0.0, -0.0, 0.0, 0.0, -0.0, 0.0, -0.0, 0.0, 0.0, 0.0, -0.0, -0.0, 0.0, 0.0, -0.0, -0.0, -0.0, 0.0, 0.0, -0.0, -0.0, 0.0, 0.0, 0.07, 0.0, 0.0, 0.0, 0.13, 0.0, 0.0, -0.0, -0.0], "structure": {"cell_A": [[6.324, 0.0, 0.0], [0.0, 10.954, 0.0], [0.0, 0.0, 56.0]], "symbols": "Br Br Br Cr Cr Br Br Br Br Br Br Cr Cr Br Br Br Br Br Br Cr Cr Br Br Br Br Br Br Cr Cr Br Br Br Br Br Br Cr Cr Br Br Br Br Br Br Cr Cr Br Br Br F F F F Pd Pd F F F F F F F F Pd Pd F F F F F F F F Pd Pd F F F F F F F F Pd Pd F F F F F F F F Pd Pd F F F F F F F F Pd Pd F F F F F F F F Pd Pd F F F F F F F F Pd Pd F F F F F F F F Pd Pd F F F F F F F F Pd Pd F F F F F F F F Pd Pd F F F F F F F F Pd Pd F F F F F F F F Pd Pd F F F F F F F F Pd Pd F F F F", "substrate_atoms": 48, "positions_from_the_learned_potential_A": [[1.12, 1.92, 7.38], [4.1, 0.0, 7.38], [4.27, 3.55, 7.38], [0.0, 3.65, 8.81], [3.16, 1.83, 8.81], [2.05, 3.55, 10.24], [5.39, 5.47, 10.24], [5.22, 1.93, 10.24], [4.28, 0.1, 13.5], [4.1, 3.66, 13.5], [1.11, 1.72, 13.5], [3.16, 1.83, 14.93], [3.16, 5.48, 14.94], [5.21, 1.73, 16.37], [2.22, 3.65, 16.37], [2.05, 0.1, 16.37], [4.28, 3.75, 19.62], [0.94, 1.83, 19.62], [1.11, 5.37, 19.62], [0.0, 0.0, 21.05], [6.32, 3.65, 21.06], [5.21, 5.38, 22.49], [5.39, 1.82, 22.49], [2.05, 3.75, 22.49], [4.28, 7.4, 7.38], [0.94, 5.48, 7.38], [1.11, 9.03, 7.38], [3.16, 9.13, 8.81], [6.32, 7.3, 8.81], [5.21, 9.03, 10.24], [2.22, 10.95, 10.24], [2.05, 7.41, 10.24], [1.12, 5.57, 13.5], [0.94, 9.13, 13.5], [4.27, 7.2, 13.5], [0.0, 7.3, 14.93], [6.32, 10.95, 14.94], [2.05, 7.21, 16.37], [5.39, 9.12, 16.37], [5.22, 5.58, 16.37], [1.12, 9.23, 19.62], [4.1, 7.31, 19.62], [4.27, 10.85, 19.62], [3.16, 5.48, 21.05], [3.16, 9.13, 21.06], [2.05, 10.86, 22.49], [2.22, 7.3, 22.49], [5.22, 9.23, 22.49], [4.82, 0.14, 48.62], [1.3, 0.52, 48.22], [3.26, 4.26, 47.03], [3.32, 1.63, 46.96], [4.57, 5.55, 46.8], [1.41, 1.58, 46.73], [5.83, 1.6, 46.54], [5.87, 4.25, 46.63], [1.56, 0.24, 45.46], [1.55, 2.94, 45.28], [4.28, 0.18, 44.81], [4.28, 3.01, 44.7], [6.28, 1.55, 43.61], [6.32, 4.36, 43.61], [1.25, 2.84, 43.36], [4.42, 4.29, 43.38], [2.51, 4.37, 43.15], [2.56, 1.56, 43.15], [4.58, 3.04, 42.01], [4.53, 0.24, 41.96], [0.96, 2.97, 41.44], [1.0, 0.31, 41.4], [2.96, 4.32, 40.26], [3.01, 1.63, 40.25], [4.27, 5.59, 40.04], [1.11, 1.55, 40.03], [5.53, 1.63, 39.81], [5.6, 4.32, 39.83], [1.3, 0.31, 38.67], [1.25, 2.98, 38.63], [4.01, 0.24, 38.11], [4.05, 3.04, 38.07], [6.01, 1.58, 36.93], [6.06, 4.37, 36.91], [0.99, 2.85, 36.7], [4.15, 4.29, 36.7], [2.25, 4.37, 36.48], [2.32, 1.58, 36.49], [4.35, 3.04, 35.34], [4.3, 0.24, 35.29], [0.73, 2.97, 34.77], [0.77, 0.31, 34.73], [2.73, 4.32, 33.59], [2.78, 1.63, 33.57], [4.04, 5.59, 33.36], [0.88, 1.55, 33.36], [5.3, 1.63, 33.14], [5.37, 4.32, 33.15], [1.07, 0.31, 32.0], [1.02, 2.98, 31.95], [3.78, 0.24, 31.43], [3.82, 3.04, 31.39], [5.8, 1.53, 30.22], [5.84, 4.37, 30.22], [0.77, 2.83, 30.04], [3.93, 4.29, 30.02], [2.02, 4.36, 29.81], [2.08, 1.56, 29.8], [4.07, 3.03, 28.68], [4.07, 0.17, 28.55], [0.51, 2.94, 28.12], [0.6, 0.22, 27.84], [2.38, 4.25, 26.7], [2.65, 1.64, 26.78], [3.69, 5.56, 26.59], [0.73, 1.64, 26.65], [5.14, 1.67, 26.46], [4.99, 4.27, 26.27], [0.87, 0.7, 25.06], [3.78, 0.23, 24.7], [4.82, 5.62, 48.62], [1.3, 5.99, 48.22], [3.26, 9.74, 47.03], [3.32, 7.11, 46.96], [4.57, 0.07, 46.8], [1.41, 7.05, 46.73], [5.83, 7.08, 46.54], [5.87, 9.73, 46.63], [1.56, 5.72, 45.46], [1.55, 8.42, 45.28], [4.28, 5.66, 44.81], [4.28, 8.49, 44.7], [6.28, 7.03, 43.61], [6.32, 9.84, 43.61], [1.25, 8.31, 43.36], [4.42, 9.76, 43.38], [2.51, 9.84, 43.15], [2.56, 7.04, 43.15], [4.58, 8.52, 42.01], [4.53, 5.72, 41.96], [0.96, 8.45, 41.44], [1.0, 5.78, 41.4], [2.96, 9.8, 40.26], [3.01, 7.11, 40.25], [4.27, 0.11, 40.04], [1.11, 7.02, 40.03], [5.53, 7.11, 39.81], [5.6, 9.8, 39.83], [1.3, 5.78, 38.67], [1.25, 8.45, 38.63], [4.01, 5.71, 38.11], [4.05, 8.52, 38.07], [6.01, 7.06, 36.93], [6.06, 9.85, 36.91], [0.99, 8.33, 36.7], [4.15, 9.76, 36.7], [2.25, 9.84, 36.48], [2.32, 7.06, 36.49], [4.35, 8.52, 35.34], [4.3, 5.72, 35.29], [0.73, 8.45, 34.77], [0.77, 5.78, 34.73], [2.73, 9.8, 33.59], [2.78, 7.11, 33.57], [4.04, 0.11, 33.36], [0.88, 7.02, 33.36], [5.3, 7.11, 33.14], [5.37, 9.8, 33.15], [1.07, 5.78, 32.0], [1.02, 8.45, 31.95], [3.78, 5.71, 31.43], [3.82, 8.52, 31.39], [5.78, 7.02, 30.24], [5.83, 9.85, 30.23], [0.76, 8.31, 30.04], [3.93, 9.76, 30.01], [2.02, 9.83, 29.79], [2.05, 7.02, 29.79], [4.07, 8.5, 28.68], [4.02, 5.66, 28.56], [0.46, 8.42, 28.12], [0.38, 5.69, 27.9], [2.6, 9.73, 26.55], [2.44, 7.09, 26.86], [3.9, 0.09, 26.55], [0.53, 7.07, 26.67], [4.94, 7.12, 26.42], [5.22, 9.75, 26.29], [0.61, 6.05, 25.13], [3.41, 5.68, 24.76]], "relaxed_positions_A": [[1.12, 1.92, 7.38], [4.1, 0.0, 7.38], [4.27, 3.55, 7.38], [0.0, 3.65, 8.81], [3.16, 1.83, 8.81], [2.05, 3.55, 10.24], [5.39, 5.47, 10.24], [5.22, 1.93, 10.24], [4.28, 0.1, 13.5], [4.1, 3.66, 13.5], [1.11, 1.72, 13.5], [3.16, 1.83, 14.93], [3.16, 5.48, 14.94], [5.21, 1.73, 16.37], [2.22, 3.65, 16.37], [2.05, 0.1, 16.37], [4.29, 3.74, 19.67], [0.94, 1.8, 19.65], [1.13, 5.36, 19.66], [-0.02, -0.02, 21.09], [6.34, 3.63, 21.1], [5.24, 5.35, 22.51], [5.4, 1.82, 22.53], [2.04, 3.76, 22.55], [4.28, 7.4, 7.38], [0.94, 5.48, 7.38], [1.11, 9.03, 7.38], [3.16, 9.13, 8.81], [6.32, 7.3, 8.81], [5.21, 9.03, 10.24], [2.22, 10.95, 10.24], [2.05, 7.41, 10.24], [1.12, 5.57, 13.5], [0.94, 9.13, 13.5], [4.27, 7.2, 13.5], [0.0, 7.3, 14.93], [6.32, 10.95, 14.94], [2.05, 7.21, 16.37], [5.39, 9.12, 16.37], [5.22, 5.58, 16.37], [1.09, 9.21, 19.65], [4.1, 7.29, 19.66], [4.25, 10.84, 19.65], [3.18, 5.46, 21.11], [3.14, 9.11, 21.09], [2.01, 10.82, 22.5], [2.24, 7.29, 22.52], [5.17, 9.25, 22.54], [4.8, 0.13, 48.59], [1.28, 0.51, 48.19], [3.24, 4.25, 47.0], [3.3, 1.62, 46.93], [4.55, 5.54, 46.77], [1.4, 1.57, 46.7], [5.81, 1.59, 46.51], [5.86, 4.24, 46.6], [1.55, 0.23, 45.43], [1.53, 2.93, 45.25], [4.26, 0.17, 44.78], [4.26, 3.0, 44.67], [6.27, 1.54, 43.58], [6.31, 4.35, 43.58], [1.24, 2.83, 43.33], [4.4, 4.28, 43.35], [2.5, 4.36, 43.12], [2.55, 1.55, 43.12], [4.57, 3.03, 41.98], [4.51, 0.23, 41.93], [0.95, 2.96, 41.41], [0.99, 0.3, 41.37], [2.95, 4.31, 40.23], [3.0, 1.62, 40.22], [4.26, 5.58, 40.01], [1.09, 1.54, 40.0], [5.52, 1.62, 39.78], [5.58, 4.31, 39.8], [1.29, 0.3, 38.64], [1.24, 2.97, 38.6], [4.0, 0.23, 38.07], [4.04, 3.03, 38.03], [6.0, 1.58, 36.9], [6.04, 4.36, 36.88], [0.98, 2.84, 36.67], [4.14, 4.28, 36.67], [2.24, 4.36, 36.45], [2.31, 1.57, 36.46], [4.34, 3.03, 35.31], [4.28, 0.23, 35.26], [0.72, 2.96, 34.74], [0.76, 0.3, 34.7], [2.72, 4.31, 33.56], [2.77, 1.62, 33.54], [4.03, 5.58, 33.33], [0.86, 1.54, 33.33], [5.29, 1.62, 33.11], [5.35, 4.31, 33.12], [1.06, 0.3, 31.97], [1.01, 2.97, 31.92], [3.77, 0.23, 31.4], [3.81, 3.03, 31.36], [5.78, 1.55, 30.2], [5.83, 4.36, 30.21], [0.76, 2.83, 30.01], [3.93, 4.29, 29.99], [2.02, 4.35, 29.78], [2.08, 1.56, 29.78], [4.08, 3.04, 28.63], [4.09, 0.16, 28.55], [0.5, 2.93, 28.1], [0.54, 0.22, 27.9], [2.38, 4.29, 26.7], [2.65, 1.63, 26.83], [3.71, 5.59, 26.59], [0.73, 1.59, 26.65], [5.15, 1.66, 26.42], [5.02, 4.31, 26.28], [0.89, 0.62, 25.08], [3.75, 0.25, 24.71], [4.8, 5.61, 48.59], [1.28, 5.98, 48.19], [3.24, 9.73, 47.0], [3.3, 7.1, 46.93], [4.55, 0.06, 46.77], [1.4, 7.04, 46.7], [5.81, 7.07, 46.51], [5.86, 9.72, 46.6], [1.55, 5.71, 45.43], [1.53, 8.41, 45.25], [4.26, 5.65, 44.78], [4.26, 8.48, 44.67], [6.27, 7.02, 43.58], [6.31, 9.83, 43.58], [1.24, 8.3, 43.33], [4.4, 9.75, 43.35], [2.5, 9.83, 43.12], [2.55, 7.03, 43.12], [4.57, 8.51, 41.98], [4.51, 5.71, 41.93], [0.95, 8.44, 41.41], [0.99, 5.77, 41.37], [2.95, 9.79, 40.23], [3.0, 7.1, 40.22], [4.26, 0.1, 40.01], [1.09, 7.01, 40.0], [5.52, 7.1, 39.78], [5.58, 9.79, 39.8], [1.29, 5.77, 38.64], [1.24, 8.44, 38.6], [4.0, 5.7, 38.07], [4.04, 8.51, 38.03], [6.0, 7.05, 36.9], [6.04, 9.84, 36.88], [0.98, 8.32, 36.67], [4.14, 9.75, 36.67], [2.24, 9.83, 36.45], [2.31, 7.05, 36.46], [4.34, 8.51, 35.31], [4.28, 5.71, 35.26], [0.72, 8.44, 34.74], [0.76, 5.77, 34.7], [2.72, 9.79, 33.56], [2.77, 7.1, 33.54], [4.03, 0.1, 33.33], [0.86, 7.01, 33.33], [5.29, 7.1, 33.11], [5.35, 9.79, 33.12], [1.06, 5.77, 31.97], [1.01, 8.44, 31.92], [3.77, 5.7, 31.4], [3.81, 8.51, 31.36], [5.76, 7.03, 30.22], [5.83, 9.84, 30.21], [0.75, 8.3, 30.01], [3.93, 9.76, 29.99], [2.02, 9.81, 29.75], [2.05, 7.02, 29.76], [4.1, 8.51, 28.64], [4.03, 5.66, 28.56], [0.46, 8.42, 28.1], [0.37, 5.72, 27.92], [2.57, 9.77, 26.6], [2.45, 7.11, 26.85], [3.91, 0.11, 26.56], [0.54, 7.07, 26.64], [4.95, 7.14, 26.39], [5.23, 9.78, 26.29], [0.64, 6.1, 25.06], [3.43, 5.7, 24.76]], "largest_force_eV_per_A": 0.107}, "notes_on_the_results": {"warnings": ["Alone, the slab of PdF₄ has states deep in its gap, as a face that isn't fully reconstructed does. Its bare levels, the dipole and the work may therefore be far from a real surface's, and so may the line-up where the crystals hardly bond.", "The joined cell has next to no gap in r²SCAN, so the offsets depend on how the states there are filled.", "The calculated cell of PdF₄ differs in shape from its measured one by over 5%, so the fit and the strains may not be the real crystal's."]}, "run_times": ["structure search with the learned potential PET-MAD and D3 (188 atoms): 534 s on 16 vCPUs (AMD EPYC).", "r²SCAN+rVV10 potentials and edges of a bulk crystal in our DFT code, 2 runs (8 to 10 atoms): 9 to 20 s each on 16 vCPUs (AMD EPYC, Intel Xeon).", "HSE06 band edges of a bulk crystal in our DFT code, 2 runs (8 to 10 atoms): 19 s each on 16 vCPUs (AMD EPYC, Intel Xeon).", "r²SCAN+rVV10 relaxation of a slab in our DFT code (188 atoms): 3,606 s on 60 vCPUs (Intel Xeon).", "r²SCAN+rVV10 single point of a slab in our DFT code (188 atoms): 982 s on 60 vCPUs (AMD EPYC).", "r²SCAN+rVV10 relaxation of a slab in our DFT code, 2 runs (48 to 140 atoms): 41 to 178 s each on 16 vCPUs (AMD EPYC, Intel Xeon).", "r²SCAN+rVV10 single point of a slab in our DFT code, 2 runs (48 to 140 atoms): 23 to 168 s each on 16 vCPUs (AMD EPYC, Intel Xeon)."]}